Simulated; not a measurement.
{"formula": "KTbP4O12", "space_group": "P2_1", "property": "infrared spectrum", "method": {"name": "r²SCAN, from the harmonic vibrations at Γ and the Born charges", "program": "our DFT code", "known_error": "In our tests of r²SCAN on 200 measured infrared and Raman lines of 41 crystals, half of the frequencies were within 1.6% and nine in ten within 7%, soft ones worst, but no intensity was compared with a measurement; none of those tests used our PAW files with 4f in the core."}, "notes": ["By symmetry, the optical modes are 53A + 52B, seen in both Raman and infrared spectra.", "Only a few kinds of bond are examined in naming a mode's motion, so it may also stretch others.", "The lines are at their harmonic, transverse frequencies. Stability away from Γ wasn't calculated. Intensities are areas, averaged over directions and for a mole of the formula as it's written. A relative one has the largest as 100. Brackets give the direction of the field that is absorbed. Only the main shares of the kinetic energy are given.", "The remaining notes are on the crystal's structure and ground state.", "Tb is calculated as trivalent, with its 4f electrons held in the core, so their moment and levels are left out. Its PAW file is pslibrary's, regenerated with an added f projector that was set by agreement with VASP.", "Tb's filled 4f level can really lie above the anions' bands, and narrow the gap greatly.", "The gap in r²SCAN is usually too narrow, unless a real 4f level lies inside it."], "caution": "Some of these results are doubtful; see the notes after them.", "values": {"infrared_active_lines": 105, "strongest_line_cm-1": 900, "its_intensity_km_per_mol": 1397, "total_intensity_km_per_mol": 13187, "highest_polar_longitudinal_frequency_cm-1": 1337, "lines": [{"frequency_cm-1": 65, "symmetry": "B (⊥ b)", "relative_intensity": 0, "raman_active": true, "kinetic_energy": "K 86%"}, {"frequency_cm-1": 66, "symmetry": "A (∥ b)", "relative_intensity": 2, "raman_active": true, "kinetic_energy": "K 79%"}, {"frequency_cm-1": 74, "symmetry": "B (⊥ b)", "relative_intensity": 0, "raman_active": true, "kinetic_energy": "O 78%"}, {"frequency_cm-1": 79, "symmetry": "A (∥ b)", "relative_intensity": 0, "raman_active": true, "kinetic_energy": "O 49%, P 23%, Tb 19%"}, {"frequency_cm-1": 89, "symmetry": "B (⊥ b)", "relative_intensity": 0, "raman_active": true, "kinetic_energy": "O 63%, Tb 17%"}, {"frequency_cm-1": 90, "symmetry": "A (∥ b)", "relative_intensity": 0, "raman_active": true, "kinetic_energy": "O 53%, P 24%, K 18%"}, {"frequency_cm-1": 101, "symmetry": "B (⊥ b)", "relative_intensity": 0, "raman_active": true, "kinetic_energy": "O 84%"}, {"frequency_cm-1": 102, "symmetry": "A (∥ b)", "relative_intensity": 0, "raman_active": true, "kinetic_energy": "O 85%"}, {"frequency_cm-1": 104, "symmetry": "A (∥ b)", "relative_intensity": 0, "raman_active": true, "kinetic_energy": "Tb 37%, O 35%, K 21%"}, {"frequency_cm-1": 113, "symmetry": "A (∥ b)", "relative_intensity": 0, "raman_active": true, "kinetic_energy": "O 43%, Tb 28%, K 19%"}, {"frequency_cm-1": 116, "symmetry": "B (⊥ b)", "relative_intensity": 0, "raman_active": true, "kinetic_energy": "O 51%, K 27%"}, {"frequency_cm-1": 129, "symmetry": "B (⊥ b)", "relative_intensity": 0, "raman_active": true, "kinetic_energy": "Tb 43%, O 41%"}, {"frequency_cm-1": 131, "symmetry": "A (∥ b)", "relative_intensity": 0, "raman_active": true, "kinetic_energy": "O 53%, P 29%, Tb 16%"}, {"frequency_cm-1": 139, "symmetry": "A (∥ b)", "relative_intensity": 3, "raman_active": true, "kinetic_energy": "Tb 48%, O 32%"}, {"frequency_cm-1": 140, "symmetry": "B (⊥ b)", "relative_intensity": 0, "raman_active": true, "kinetic_energy": "O 37%, K 34%, Tb 18%"}, {"frequency_cm-1": 149, "symmetry": "A (∥ b)", "relative_intensity": 0, "raman_active": true, "kinetic_energy": "K 49%, Tb 23%, O 20%"}, {"frequency_cm-1": 150, "symmetry": "B (⊥ b)", "relative_intensity": 3, "raman_active": true, "kinetic_energy": "K 43%, O 28%, Tb 23%"}, {"frequency_cm-1": 154, "symmetry": "B (⊥ b)", "relative_intensity": 4, "raman_active": true, "kinetic_energy": "O 43%, Tb 28%"}, {"frequency_cm-1": 157, "symmetry": "A (∥ b)", "relative_intensity": 0, "raman_active": true, "kinetic_energy": "O 52%, K 23%, P 17%"}, {"frequency_cm-1": 163, "symmetry": "A (∥ b)", "relative_intensity": 7, "raman_active": true, "kinetic_energy": "O 53%, Tb 26%, P 19%"}, {"frequency_cm-1": 164, "symmetry": "B (⊥ b)", "relative_intensity": 6, "raman_active": true, "kinetic_energy": "O 50%, Tb 29%"}, {"frequency_cm-1": 167, "symmetry": "A (∥ b)", "relative_intensity": 2, "raman_active": true, "kinetic_energy": "O 62%, K 17%, Tb 15%"}, {"frequency_cm-1": 169, "symmetry": "B (⊥ b)", "relative_intensity": 9, "raman_active": true, "kinetic_energy": "K 48%, O 31%"}, {"frequency_cm-1": 176, "symmetry": "A (∥ b)", "relative_intensity": 6, "raman_active": true, "kinetic_energy": "O 61%"}, {"frequency_cm-1": 184, "symmetry": "A (∥ b)", "relative_intensity": 0, "raman_active": true, "kinetic_energy": "O 67%, K 16%"}, {"frequency_cm-1": 185, "symmetry": "B (⊥ b)", "relative_intensity": 6, "raman_active": true, "kinetic_energy": "O 64%, P 19%"}, {"frequency_cm-1": 194, "symmetry": "B (⊥ b)", "relative_intensity": 10, "raman_active": true, "kinetic_energy": "O 64%, P 18%, Tb 17%"}, {"frequency_cm-1": 205, "symmetry": "B (⊥ b)", "relative_intensity": 0, "raman_active": true, "kinetic_energy": "O 78%, P 17%"}, {"frequency_cm-1": 206, "symmetry": "A (∥ b)", "relative_intensity": 0, "raman_active": true, "kinetic_energy": "O 80%, P 16%"}, {"frequency_cm-1": 210, "symmetry": "B (⊥ b)", "relative_intensity": 1, "raman_active": true, "kinetic_energy": "O 82%, P 16%"}, {"frequency_cm-1": 218, "symmetry": "A (∥ b)", "relative_intensity": 0, "raman_active": true, "kinetic_energy": "O 71%, P 22%"}, {"frequency_cm-1": 231, "symmetry": "A (∥ b)", "relative_intensity": 0, "raman_active": true, "kinetic_energy": "O 78%"}, {"frequency_cm-1": 232, "symmetry": "B (⊥ b)", "relative_intensity": 0, "raman_active": true, "kinetic_energy": "O 76%, P 21%"}, {"frequency_cm-1": 247, "symmetry": "A (∥ b)", "relative_intensity": 4, "raman_active": true, "kinetic_energy": "O 86%"}, {"frequency_cm-1": 251, "symmetry": "B (⊥ b)", "relative_intensity": 0, "raman_active": true, "kinetic_energy": "O 93%"}, {"frequency_cm-1": 267, "symmetry": "A (∥ b)", "relative_intensity": 0, "raman_active": true, "kinetic_energy": "O 82%, P 17%"}, {"frequency_cm-1": 278, "symmetry": "B (⊥ b)", "relative_intensity": 1, "raman_active": true, "kinetic_energy": "O 80%, P 19%"}, {"frequency_cm-1": 283, "symmetry": "A (∥ b)", "relative_intensity": 0, "raman_active": true, "kinetic_energy": "O 97%"}, {"frequency_cm-1": 286, "symmetry": "B (⊥ b)", "relative_intensity": 0, "raman_active": true, "kinetic_energy": "O 84%, P 15%"}, {"frequency_cm-1": 312, "symmetry": "B (⊥ b)", "relative_intensity": 3, "raman_active": true, "kinetic_energy": "O 96%"}, {"frequency_cm-1": 318, "symmetry": "A (∥ b)", "relative_intensity": 0, "raman_active": true, "kinetic_energy": "O 90%"}, {"frequency_cm-1": 331, "symmetry": "A (∥ b)", "relative_intensity": 0, "raman_active": true, "kinetic_energy": "O 93%"}, {"frequency_cm-1": 333, "symmetry": "B (⊥ b)", "relative_intensity": 0, "raman_active": true, "kinetic_energy": "O 89%"}, {"frequency_cm-1": 335, "symmetry": "A (∥ b)", "relative_intensity": 1, "raman_active": true, "kinetic_energy": "O 92%"}, {"frequency_cm-1": 340, "symmetry": "B (⊥ b)", "relative_intensity": 0, "raman_active": true, "kinetic_energy": "O 82%, P 18%"}, {"frequency_cm-1": 352, "symmetry": "A (∥ b)", "relative_intensity": 0, "raman_active": true, "kinetic_energy": "O 92%"}, {"frequency_cm-1": 356, "symmetry": "B (⊥ b)", "relative_intensity": 0, "raman_active": true, "kinetic_energy": "O 87%"}, {"frequency_cm-1": 365, "symmetry": "A (∥ b)", "relative_intensity": 0, "raman_active": true, "kinetic_energy": "O 85%"}, {"frequency_cm-1": 372, "symmetry": "B (⊥ b)", "relative_intensity": 4, "raman_active": true, "kinetic_energy": "O 84%, P 15%"}, {"frequency_cm-1": 395, "symmetry": "A (∥ b)", "relative_intensity": 0, "raman_active": true, "kinetic_energy": "O 78%, P 22%"}, {"frequency_cm-1": 401, "symmetry": "B (⊥ b)", "relative_intensity": 1, "raman_active": true, "kinetic_energy": "O 80%, P 20%"}, {"frequency_cm-1": 405, "symmetry": "B (⊥ b)", "relative_intensity": 0, "raman_active": true, "kinetic_energy": "O 88%"}, {"frequency_cm-1": 405, "symmetry": "A (∥ b)", "relative_intensity": 0, "raman_active": true, "kinetic_energy": "O 94%"}, {"frequency_cm-1": 425, "symmetry": "A (∥ b)", "relative_intensity": 0, "raman_active": true, "kinetic_energy": "O 85%, P 15%"}, {"frequency_cm-1": 430, "symmetry": "B (⊥ b)", "relative_intensity": 14, "raman_active": true, "kinetic_energy": "O 82%, P 18%"}, {"frequency_cm-1": 452, "symmetry": "B (⊥ b)", "relative_intensity": 7, "raman_active": true, "kinetic_energy": "O 75%, P 25%"}, {"frequency_cm-1": 454, "symmetry": "A (∥ b)", "relative_intensity": 0, "raman_active": true, "kinetic_energy": "O 72%, P 28%"}, {"frequency_cm-1": 471, "symmetry": "A (∥ b)", "relative_intensity": 0, "raman_active": true, "kinetic_energy": "O 71%, P 29%"}, {"frequency_cm-1": 473, "symmetry": "B (⊥ b)", "relative_intensity": 47, "raman_active": true, "kinetic_energy": "O 71%, P 29%"}, {"frequency_cm-1": 483, "symmetry": "A (∥ b)", "relative_intensity": 15, "raman_active": true, "kinetic_energy": "O 72%, P 28%"}, {"frequency_cm-1": 491, "symmetry": "B (⊥ b)", "relative_intensity": 5, "raman_active": true, "kinetic_energy": "O 76%, P 24%"}, {"frequency_cm-1": 494, "symmetry": "A (∥ b)", "relative_intensity": 6, "raman_active": true, "kinetic_energy": "O 69%, P 31%"}, {"frequency_cm-1": 503, "symmetry": "B (⊥ b)", "relative_intensity": 5, "raman_active": true, "kinetic_energy": "O 70%, P 29%"}, {"frequency_cm-1": 528, "symmetry": "B (⊥ b)", "relative_intensity": 20, "raman_active": true, "kinetic_energy": "O 69%, P 31%"}, {"frequency_cm-1": 528, "symmetry": "A (∥ b)", "relative_intensity": 2, "raman_active": true, "kinetic_energy": "O 65%, P 35%"}, {"frequency_cm-1": 534, "symmetry": "B (⊥ b)", "relative_intensity": 16, "raman_active": true, "kinetic_energy": "O 72%, P 28%"}, {"frequency_cm-1": 537, "symmetry": "A (∥ b)", "relative_intensity": 2, "raman_active": true, "kinetic_energy": "O 79%, P 21%"}, {"frequency_cm-1": 543, "symmetry": "B (⊥ b)", "relative_intensity": 10, "raman_active": true, "kinetic_energy": "O 75%, P 25%"}, {"frequency_cm-1": 554, "symmetry": "A (∥ b)", "relative_intensity": 0, "raman_active": true, "kinetic_energy": "O 79%, P 21%"}, {"frequency_cm-1": 557, "symmetry": "A (∥ b)", "relative_intensity": 1, "raman_active": true, "kinetic_energy": "O 69%, P 30%"}, {"frequency_cm-1": 560, "symmetry": "B (⊥ b)", "relative_intensity": 2, "raman_active": true, "kinetic_energy": "O 80%, P 20%"}, {"frequency_cm-1": 593, "symmetry": "A (∥ b)", "relative_intensity": 1, "raman_active": true, "kinetic_energy": "O 76%, P 23%"}, {"frequency_cm-1": 596, "symmetry": "B (⊥ b)", "relative_intensity": 0, "raman_active": true, "kinetic_energy": "O 77%, P 23%"}, {"frequency_cm-1": 660, "symmetry": "A (∥ b)", "relative_intensity": 1, "raman_active": true, "kinetic_energy": "P 58%, O 42%"}, {"frequency_cm-1": 671, "symmetry": "B (⊥ b)", "relative_intensity": 2, "raman_active": true, "kinetic_energy": "P 55%, O 45%"}, {"frequency_cm-1": 721, "symmetry": "A (∥ b)", "relative_intensity": 0, "raman_active": true, "kinetic_energy": "O 50%, P 50%"}, {"frequency_cm-1": 726, "symmetry": "B (⊥ b)", "relative_intensity": 0, "raman_active": true, "kinetic_energy": "O 53%, P 47%"}, {"frequency_cm-1": 734, "symmetry": "A (∥ b)", "relative_intensity": 9, "raman_active": true, "kinetic_energy": "P 55%, O 45%"}, {"frequency_cm-1": 749, "symmetry": "B (⊥ b)", "relative_intensity": 6, "raman_active": true, "kinetic_energy": "P 54%, O 46%"}, {"frequency_cm-1": 787, "symmetry": "A (∥ b)", "relative_intensity": 8, "raman_active": true, "kinetic_energy": "P 70%, O 30%", "motion": "stretches P–O"}, {"frequency_cm-1": 794, "symmetry": "B (⊥ b)", "relative_intensity": 7, "raman_active": true, "kinetic_energy": "P 68%, O 31%", "motion": "stretches P–O"}, {"frequency_cm-1": 900, "symmetry": "A (∥ b)", "relative_intensity": 0, "raman_active": true, "kinetic_energy": "O 86%", "motion": "stretches P–O"}, {"frequency_cm-1": 900, "symmetry": "B (⊥ b)", "relative_intensity": 100, "raman_active": true, "kinetic_energy": "O 85%", "motion": "stretches P–O"}, {"frequency_cm-1": 1004, "symmetry": "B (⊥ b)", "relative_intensity": 87, "raman_active": true, "kinetic_energy": "O 76%, P 24%", "motion": "stretches P–O"}, {"frequency_cm-1": 1010, "symmetry": "A (∥ b)", "relative_intensity": 73, "raman_active": true, "kinetic_energy": "O 78%, P 22%", "motion": "stretches P–O"}, {"frequency_cm-1": 1029, "symmetry": "B (⊥ b)", "relative_intensity": 45, "raman_active": true, "kinetic_energy": "O 81%, P 19%", "motion": "stretches P–O"}, {"frequency_cm-1": 1045, "symmetry": "A (∥ b)", "relative_intensity": 0, "raman_active": true, "kinetic_energy": "O 80%, P 20%", "motion": "stretches P–O"}, {"frequency_cm-1": 1073, "symmetry": "A (∥ b)", "relative_intensity": 12, "raman_active": true, "kinetic_energy": "O 87%", "motion": "stretches P–O"}, {"frequency_cm-1": 1077, "symmetry": "B (⊥ b)", "relative_intensity": 8, "raman_active": true, "kinetic_energy": "O 97%", "motion": "stretches P–O"}, {"frequency_cm-1": 1079, "symmetry": "B (⊥ b)", "relative_intensity": 44, "raman_active": true, "kinetic_energy": "O 71%, P 29%", "motion": "stretches P–O"}, {"frequency_cm-1": 1086, "symmetry": "A (∥ b)", "relative_intensity": 2, "raman_active": true, "kinetic_energy": "O 82%, P 18%", "motion": "stretches P–O"}, {"frequency_cm-1": 1124, "symmetry": "B (⊥ b)", "relative_intensity": 0, "raman_active": true, "kinetic_energy": "O 81%, P 19%", "motion": "stretches P–O"}, {"frequency_cm-1": 1129, "symmetry": "A (∥ b)", "relative_intensity": 2, "raman_active": true, "kinetic_energy": "O 78%, P 22%", "motion": "stretches P–O"}, {"frequency_cm-1": 1130, "symmetry": "A (∥ b)", "relative_intensity": 0, "raman_active": true, "kinetic_energy": "O 79%, P 21%", "motion": "stretches P–O"}, {"frequency_cm-1": 1131, "symmetry": "B (⊥ b)", "relative_intensity": 19, "raman_active": true, "kinetic_energy": "O 77%, P 23%", "motion": "stretches P–O"}, {"frequency_cm-1": 1175, "symmetry": "B (⊥ b)", "relative_intensity": 0, "raman_active": true, "kinetic_energy": "O 70%, P 30%", "motion": "stretches P–O"}, {"frequency_cm-1": 1183, "symmetry": "A (∥ b)", "relative_intensity": 3, "raman_active": true, "kinetic_energy": "O 72%, P 28%", "motion": "stretches P–O"}, {"frequency_cm-1": 1216, "symmetry": "A (∥ b)", "relative_intensity": 0, "raman_active": true, "kinetic_energy": "O 56%, P 44%", "motion": "stretches P–O"}, {"frequency_cm-1": 1225, "symmetry": "A (∥ b)", "relative_intensity": 10, "raman_active": true, "kinetic_energy": "O 56%, P 44%", "motion": "stretches P–O"}, {"frequency_cm-1": 1237, "symmetry": "B (⊥ b)", "relative_intensity": 92, "raman_active": true, "kinetic_energy": "O 56%, P 44%", "motion": "stretches P–O"}, {"frequency_cm-1": 1238, "symmetry": "A (∥ b)", "relative_intensity": 9, "raman_active": true, "kinetic_energy": "O 55%, P 45%", "motion": "stretches P–O"}, {"frequency_cm-1": 1252, "symmetry": "B (⊥ b)", "relative_intensity": 1, "raman_active": true, "kinetic_energy": "O 55%, P 45%", "motion": "stretches P–O"}, {"frequency_cm-1": 1255, "symmetry": "A (∥ b)", "relative_intensity": 96, "raman_active": true, "kinetic_energy": "O 54%, P 46%", "motion": "stretches P–O"}, {"frequency_cm-1": 1261, "symmetry": "B (⊥ b)", "relative_intensity": 69, "raman_active": true, "kinetic_energy": "O 55%, P 45%", "motion": "stretches P–O"}, {"frequency_cm-1": 1336, "symmetry": "B (⊥ b)", "relative_intensity": 1, "raman_active": true, "kinetic_energy": "O 56%, P 44%", "motion": "stretches P–O"}]}, "structure": {"cell": {"a": 7.245, "b": 8.323, "c": 7.88, "beta": 91.68}, "sites": [["K", "2a", 0.2326, -0.0015, 0.2802], ["Tb", "2a", 0.2631, 0.3131, 0.757], ["P", "2a", 0.0637, 0.9377, 0.9044], ["P", "2a", 0.1158, 0.5656, 0.4006], ["P", "2a", 0.4009, 0.7304, 0.9022], ["P", "2a", 0.4978, 0.4637, 0.3803], ["O", "2a", 0.0264, 0.7205, 0.3529], ["O", "2a", 0.0363, 0.4254, 0.279], ["O", "2a", 0.074, 0.4097, 0.962], ["O", "2a", 0.1106, 0.509, 0.5791], ["O", "2a", 0.1805, 0.0835, 0.9274], ["O", "2a", 0.1886, 0.7804, 0.8895], ["O", "2a", 0.3243, 0.577, 0.3423], ["O", "2a", 0.3334, 0.0659, 0.615], ["O", "2a", 0.4136, 0.5678, 0.8261], ["O", "2a", 0.4655, 0.363, 0.533], ["O", "2a", 0.4739, 0.7594, 0.0782], ["O", "2a", 0.4903, 0.3551, 0.214]], "relaxed_in": "r²SCAN", "starting_structure": "a calculated one from the Materials Project"}, "ground_state": {"method": "r²SCAN", "program": "our DFT code", "energy_above_hull_meV_per_atom": 0, "magnetic_order_without_4f_moments": "none"}, "notes_on_the_results": {"notes": ["The second strongest line, at 1255 cm⁻¹, is 96% as strong as the strongest, so a small error could make them change places.", "The Born charges, as means over directions and each element's atoms, are 1.21 for K, 4.17 for Tb, 3.64 for P and −1.66 for O. A line's dipole needn't follow from the mean Born charges, since their principal values run from −3.55 to −0.85 for O."]}, "run_times": {"this_property": ["Our DFT code, r²SCAN DFPT Γ-point phonons, permittivity and Born charges with their ground state (36 atoms, 24 k-points): 60 min on 16 vCPUs (Intel Xeon)."]}}